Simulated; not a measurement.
{"formula": "Cr2Pt9In", "space_group": "P4/mmm", "property": "Bader charges", "method": {"name": "r²SCAN, with Bader's analysis of the density", "program": "our DFT code", "known_error": "In our tests on over 100 crystals, our DFT code's and VASP's mean charges of an element differed by 0.01 e in the median, and by about 0.3 e at most, in perchlorates, where our DFT code's match a calculation with all the electrons."}, "notes": ["Sites are numbered by element in the order of the structure's list, and are given only where an element's atoms differ by 0.05 e or more.", "A Bader charge is not an oxidation state: in a salt it's usually smaller, and in an alloy it also counts how the atoms share the space.", "Our own script averages the atoms' charges, and gives any maximum of the density on a bond between two like atoms of a non-metal or metalloid to those atoms.", "Electrons between the atoms, as in an electride, count as an atom's unless the density has a maximum there.", "The values leave out spin–orbit coupling.", "The remaining notes are on the crystal's structure and ground state.", "r²SCAN can give a metal moments that are too large, or that the real one lacks, and can choose the wrong order."], "caution": "The crystal's structure or ground state is in some doubt; see the notes after the results.", "values": {"mean_charges_e": {"Cr": 1.19, "Pt": -0.39, "In": 1.13}, "charges_of_unlike_sites_e": {"Pt1": -0.44, "Pt2": -0.41, "Pt3": -0.36, "Pt4": -0.38}, "mean_basin_volumes_Å3": {"Cr": 9.5, "Pt": 16.9, "In": 12.7}}, "structure": {"cell": {"a": 3.938, "c": 11.821}, "sites": [["Cr", "2g", 0, 0, 0.3377], ["Pt", "1c", 0.5, 0.5, 0], ["Pt", "2e", 0, 0.5, 0.5], ["Pt", "2h", 0.5, 0.5, 0.3372], ["Pt", "4i", 0, 0.5, 0.1755], ["In", "1a", 0, 0, 0]], "relaxed_in": "r²SCAN", "starting_structure": "a calculated one from the Alexandria database"}, "ground_state": {"method": "r²SCAN", "program": "our DFT code", "energy_above_hull_meV_per_atom": 0, "magnetic_order": "antiferromagnetic", "kind_of_order_is_decided_in_this_method": false}, "notes_on_the_results": {"notes": ["The remaining notes are on the crystal's structure and ground state.", "The magnetic order is undecided, since the lowest states are too close to rank with confidence.", "In its magnetic order, a distortion shifts atoms by up to 0.03 Å, which is averaged out in the structure that is given."]}, "run_times": {"this_property": ["Our DFT code, r²SCAN single point with Bader charges (48 atoms, 256 k-points, spin-polarised): 4.4 min on 32 vCPUs (AMD EPYC)."]}}